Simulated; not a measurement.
{"formula": "Na3BiCl6", "space_group": "R-3", "property": "effective masses", "method": {"name": "r²SCAN+rVV10 without spin–orbit coupling or phonons, as the bare bands' conductivity masses, averaged over each edge's carriers at 300 K", "program": "The DFT code and BoltzTraP2 26.3.1"}, "notes": ["A carrier's mass is the harmonic mean over directions.", "The distance to the next band is the least at one k-point, among the states within 0.1 eV of the edge.", "Spin–orbit coupling on its heavy atoms can change the masses markedly.", "Coordinates of k are in the reciprocal axes of the conventional cell.", "The remaining notes are on the crystal's structure and ground state.", "Without spin–orbit coupling, the gap in r²SCAN+rVV10 of a compound of Pb, Bi or Po can be far wider than the real one, as it is in PbTe and Bi₂Te₃.", "With spin–orbit coupling a gap in r²SCAN+rVV10 is usually too narrow, so it needn't be nearer the real one than the gap without."], "caution": "Some of these results are doubtful; see the notes after them.", "structure": {"cell": {"a": 6.973, "c": 19.051}, "sites": [["Na", "3a", 0, 0, 0], ["Na", "6c", 0, 0, 0.3076], ["Bi", "3b", 0, 0, 0.5], ["Cl", "18f", 0.0197, 0.3164, 0.5876]], "relaxed_in": "r²SCAN+rVV10", "starting_structure": "a calculated one, made by putting other elements into a structure from the Materials Project or the Crystallography Open Database and relaxing it with the learned potential PET-OMat"}, "values": {"electron_mass_mₑ": 1.9, "electron_masses_by_direction_mₑ": {"in the ab plane": 3.3, "along c": 1.1}, "electron_density_of_states_mass_mₑ": 4.4, "effective_density_of_conduction_states_at_300_K_per_cm3": 2.3e+20, "conduction_bottom_at": "zone-boundary point k = (0.5, 0, 0.5)", "distance_to_the_next_conduction_band_eV": 0.11, "hole_mass_mₑ": 4.5, "hole_masses_by_direction_mₑ": {"in the ab plane": 9.1, "along c": 2.2}, "hole_density_of_states_mass_mₑ": 5.5, "effective_density_of_valence_states_at_300_K_per_cm3": 3.2e+20, "valence_top_at": "zone-boundary point k = (0, 0, 1.5)", "distance_to_the_next_valence_band_eV": 0.6}, "ground_state": {"method": "r²SCAN+rVV10", "program": "dft", "energy_above_hull_meV_per_atom": 20, "magnetic_order": "none"}, "notes_on_the_results": {"notes": ["With spin–orbit coupling the conduction bottom is at Γ, so the electrons' masses may differ from these.", "The remaining notes are on the crystal's structure and ground state.", "Another structure of this formula, one built by analogy with a form of Na₃GdI₆, in space group C2, lies 11 meV per atom below the crystal."], "on_the_method": {"known_error": "We have no test on bands as narrow as its holes', whose masses depend strongly on the functional, and whose real carriers often hop as small polarons."}}, "run_times": {"this_property": ["r²SCAN+rVV10 single point with band energies (10 atoms, 50 k-points, bands at 40 k-points): 17 s on 4 vCPUs (Intel Xeon).", "r²SCAN+rVV10 single point with band energies, 4 runs (10 atoms, 50 k-points): from 6 s (bands at 267 k-points) to 19 s (bands at 320 k-points) on 16 vCPUs, summing to 53 s.", "BoltzTraP2, band interpolation and Boltzmann transport (10 atoms, 4 bands, 559 irreducible k-points): 7 s on 4 vCPUs (AMD EPYC).", "Together these used 16 vCPU-minutes."]}}